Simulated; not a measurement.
{"formula": "CoNi3Pt", "space_group": "P2_1/m", "property": "electric field gradients and quadrupole couplings", "method": {"name": "r²SCAN", "program": "our DFT code", "known_error": "These runs use our DFT code's usual PAW data, as the ground state did."}, "notes": ["The gradients are for atoms at rest. Vzz is the tensor's principal value of largest size. A coupling is the size of eQVzz/h, for the isotope's tabulated quadrupole moment Q (Stone, IAEA, INDC(NDS)-0833, 2021). A site's number counts its element's sites in the structure's order.", "Spin–orbit coupling is left out, which can move the gradients at and beside Pt. In our tests it moved some heavy elements' by next to nothing, and Bi's in Bi₂Se₃ by over half.", "We haven't compared a gradient at Pt with measurement, so the known error doesn't cover it.", "The gradients are those of the magnetic state, whose order, uneven filling of the orbitals or slight distortion can give a site a gradient or an asymmetry that the structure's symmetry forbids. Where it makes a site's atoms differ, the largest is given. An NQR line leaves out the hyperfine field of that order, which would split it.", "The remaining notes are on the crystal's structure and ground state.", "r²SCAN puts the magnetic metals Cr, Fe and Co too low in energy beside many of their compounds, so one that has been made can seem unstable, most of all where that element is among its competing phases.", "r²SCAN can give a metal moments that are too large, or that the real one lacks, and can choose the wrong order."], "caution": "Some of these results are doubtful; see the notes after them.", "structure": {"cell": {"a": 4.431, "b": 4.157, "c": 6.676, "beta": 107.97}, "sites": [["Co", "2e", 0.1644, 0.25, 0.0146], ["Ni", "2e", 0.3749, 0.25, 0.3995], ["Ni", "2e", 0.5598, 0.25, 0.8159], ["Ni", "2e", 0.7519, 0.25, 0.1943], ["Pt", "2e", 0.9629, 0.25, 0.6153]], "relaxed_in": "r²SCAN", "starting_structure": "a calculated one from the Alexandria database"}, "values": {"sites": {"Co": {"Vzz_1e21_V_per_m2": -1.95, "asymmetry": 0.24, "isotope": "59Co", "quadrupole_coupling_size_MHz": 19.8, "highest_NQR_line_MHz": 4.21}, "Ni1": {"Vzz_1e21_V_per_m2": -0.82, "asymmetry": 0.34, "isotope": "61Ni", "quadrupole_coupling_size_MHz": 3.22, "highest_NQR_line_MHz": 1.64}, "Ni2": {"Vzz_1e21_V_per_m2": -1.09, "asymmetry": 0.03, "isotope": "61Ni", "quadrupole_coupling_size_MHz": 4.29, "highest_NQR_line_MHz": 2.14}, "Ni3": {"Vzz_1e21_V_per_m2": 0.4, "asymmetry": 0.38, "isotope": "61Ni", "quadrupole_coupling_size_MHz": 1.56, "highest_NQR_line_MHz": 0.797}, "Pt": {"Vzz_1e21_V_per_m2": -2.16, "asymmetry": 0.66, "Vzz_axis": "along b"}}}, "ground_state": {"method": "r²SCAN", "program": "our DFT code", "energy_above_hull_meV_per_atom": 68, "magnetic_order": "ferromagnetic"}, "notes_on_the_results": {"notes": ["At Pt, a coarser mesh of k-points changes the gradient by 6%.", "By Löwdin's projections in our DFT code, Pt's d orbitals hold 9.03 electrons, and dxy + dx²−y² − (dxz + dyz)/2 − dz² is +0.02, with z along the axis of Vzz. These counts move charge from anions to cations, so they compare only between sites with like neighbours, and to about 0.03 electron. A positive imbalance makes Vzz more positive, but uneven p orbitals, which aren't counted, often outweigh it.", "The gradient at Pt is what is left of large parts that cancel.", "The gradient at Ni1, Ni2 and Ni3 is less sure than the known error says. In our repeats of gradients over 0.3 × 10²¹ V/m² that passed our other checks, our DFT code's and VASP's sizes differed by over a quarter at 17 of 48 sites of Ni, against 4% of the sites of most other elements.", "At Co, Ni1, Ni2 and Ni3, a coarser mesh of k-points may change the gradient by up to a quarter, or by 0.04 × 10²¹ V/m² where it is small."]}, "run_times": {"this_property": ["Our DFT code, r²SCAN single point with electric field gradients (10 atoms, 3,276 k-points, spin-polarised): 2.4 min on 16 vCPUs (Intel Xeon).", "Our DFT code, r²SCAN single point with electric field gradients on a coarser k-mesh as a check (10 atoms, 1,540 k-points, spin-polarised): 2.5 min on 16 vCPUs (Intel Xeon).", "Our DFT code, r²SCAN single point (10 atoms, 756 k-points, spin-polarised): 76 s on 16 vCPUs (AMD EPYC).", "Together these used 98 vCPU-minutes."]}}